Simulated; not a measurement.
{"formula": "K4Mg2PbSn", "space_group": "Amm2", "property": "spin–orbit splittings at the band edges", "method": {"name": "r²SCAN with spin–orbit coupling", "program": "dft", "known_error": "In our tests on 11 semiconductors with no atom heavier than tellurium, r²SCAN's split-off energies were typically 5% under the measured ones (in Carrier and Wei, arXiv:cond-mat/0403409), while its gaps are usually too narrow, and its spin splittings have had only one test against measurement (Sakano et al., arXiv:1205.3005)."}, "notes": ["The bands, and so the gap, were made self-consistent with spin–orbit coupling, with no atom moved.", "Coordinates of k are in the reciprocal axes of the conventional cell.", "The remaining notes are on the crystal's structure and ground state.", "Without spin–orbit coupling, the gap in r²SCAN of a compound of Pb, Bi or Po can be far wider than the real one, as it is in PbTe and Bi₂Te₃."], "structure": {"cell": {"a": 6.512, "b": 11.063, "c": 8.783}, "sites": [["K", "4d", 0, 0.1703, 0], ["K", "4e", 0.5, 0.172, 0.2743], ["Mg", "4c", 0.2509, 0, 0.6403], ["Pb", "2a", 0, 0, 0.3776], ["Sn", "2b", 0.5, 0, 0.8985]], "relaxed_in": "r²SCAN", "starting_structure": "a calculated one from the Open Quantum Materials Database"}, "values": {"r²SCAN_gap_without_the_coupling_eV": 0.25, "r²SCAN_gap_with_the_coupling_eV": 0.23, "valence_top_at": "near k = (0.02, 1, 0)", "conduction_bottom_at": "Γ", "valence_spin_splitting_meV": 9, "valence_spin_splitting_coefficient_α_eV_Å": 0.24, "conduction_spin_splitting_meV": 0, "conduction_spin_splitting_coefficient_α_eV_Å": 0.32}, "ground_state": {"method": "r²SCAN", "program": "dft", "energy_above_hull_meV_per_atom": 0, "magnetic_order": "none"}, "notes_on_the_results": {"notes": ["Without the coupling, the valence edge at the zone-boundary point k = (0, 1, 0) has three levels within 634 meV. With it, the second pair of levels there lies 312 meV lower than the first, and the third 797 meV lower. The closest fit to one threefold level has a split-off energy of 445 meV. That doesn't count as a value, since levels so far apart may be unrelated, and fit by chance.", "Without the coupling, the conduction edge isn't a threefold level that lies clear of the other bands, so it gets no split-off energy.", "Spins at the valence edge: the band's two branches lie 9.0 meV apart. The edge lies 0.020 Å⁻¹ from the zone-boundary point k = (0, 1, 0), where time reversal makes them meet, and 2.0 meV higher than the band there. Near that point they part by 2αk, with a linear coefficient α of 0.24 eV Å along [1 0 0], 0.12 along [0 1 0], and next to nothing at right angles to both. The spins turn the opposite way to k as k goes round the point, in Dresselhaus's pattern. Their component along any one axis makes up at most 78% of their squared length, with each direction of k weighted by its splitting squared. Rashba's pattern makes up 9% of the spins' squared length, with the same weights.", "Spins at the conduction edge: the band's two branches lie within 1 meV of each other. Near Γ they part by 2αk, with a linear coefficient α of 0.32 eV Å along [1 0 0] and next to nothing across it. The spins keep mostly to one axis, along [0 1 0]. Their component along it makes up 100% of their squared length, with each direction of k weighted by its splitting squared. Rashba's pattern makes up 51% of the spins' squared length, with the same weights."]}, "run_times": {"this_property": ["r²SCAN+SOC single point with band energies (8 atoms, 48 k-points, with a search for the band edges over many further k-points): 15 s on 16 vCPUs (AMD EPYC)."]}}